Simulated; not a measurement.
{"formula": "SrGa2B2O7", "space_group": "Cmcm", "property": "electric field gradients and quadrupole couplings", "method": {"name": "r²SCAN", "program": "dft", "known_error": "In our tests on 74 crystals, 83 quadrupole couplings of various elements lay typically 10% from the measured ones, and within 25% four times in five, though small ones can be far off."}, "notes": ["The gradients are for atoms at rest. Vzz is the tensor's principal value of largest size. A coupling is the size of eQVzz/h, for the isotope's tabulated quadrupole moment Q (Stone, IAEA, INDC(NDS)-0833, 2021). A site's number counts its element's sites in the structure's order.", "The remaining notes are on the crystal's structure and ground state.", "The gap in r²SCAN is typically 20 to 30% too narrow, by our tests."], "caution": "Some of these results are doubtful; see the notes after them.", "structure": {"cell": {"a": 11.714, "b": 8.369, "c": 5.702}, "sites": [["Sr", "4c", 0, 0.1835, 0.25], ["Ga", "8g", 0.2092, 0.9158, 0.25], ["B", "8g", 0.1093, 0.5962, 0.25], ["O", "4c", 0, 0.6624, 0.25], ["O", "8e", 0.1298, 0, 0], ["O", "8g", 0.1303, 0.4352, 0.25], ["O", "8g", 0.1995, 0.6965, 0.25]], "relaxed_in": "r²SCAN", "starting_structure": "a measured one from the Crystallography Open Database"}, "values": {"sites": {"Sr": {"Vzz_1e21_V_per_m2": 5.68, "asymmetry": 0.81, "isotope": "87Sr", "quadrupole_coupling_size_MHz": 41.9, "highest_NQR_line_MHz": 6.6}, "Ga": {"Vzz_1e21_V_per_m2": 3.48, "asymmetry": 0.54, "Vzz_axis": "at 43° to its shortest bond (to O)", "isotope": "69Ga", "quadrupole_coupling_size_MHz": 14.4, "highest_NQR_line_MHz": 7.53}, "B": {"Vzz_1e21_V_per_m2": 2.55, "asymmetry": 0.33, "isotope": "11B", "quadrupole_coupling_size_MHz": 2.51, "highest_NQR_line_MHz": 1.28}, "O1": {"Vzz_1e21_V_per_m2": 8.66, "asymmetry": 0.53, "isotope": "17O", "quadrupole_coupling_size_MHz": 5.36, "highest_NQR_line_MHz": 1.53}, "O2": {"Vzz_1e21_V_per_m2": 6.94, "asymmetry": 0.98, "isotope": "17O", "quadrupole_coupling_size_MHz": 4.29, "highest_NQR_line_MHz": 1.14}, "O3": {"Vzz_1e21_V_per_m2": 5.51, "asymmetry": 0.4, "isotope": "17O", "quadrupole_coupling_size_MHz": 3.41, "highest_NQR_line_MHz": 0.992}, "O4": {"Vzz_1e21_V_per_m2": 7.39, "asymmetry": 0.26, "isotope": "17O", "quadrupole_coupling_size_MHz": 4.57, "highest_NQR_line_MHz": 1.35}}}, "ground_state": {"method": "r²SCAN", "program": "dft", "energy_above_hull_meV_per_atom": 5, "magnetic_order": "none"}, "notes_on_the_results": {"notes": ["By Löwdin's projections, Ga's p orbital along the axis of Vzz holds 0.39 electrons, and the two across it 0.42 each on average. These counts move charge from anions to cations, so they compare only between sites with like neighbours, and to about 0.03 electron. So small an imbalance says little about the gradient.", "Where the asymmetry is near 1, Vzz's sign and axis say little."]}, "run_times": {"this_property": ["r²SCAN single point with electric field gradients (24 atoms, 160 k-points): 4 s on 16 vCPUs (AMD EPYC).", "r²SCAN single point (24 atoms, 160 k-points): 8 s on 16 vCPUs (AMD EPYC).", "Together these used 3.2 vCPU-minutes."]}}